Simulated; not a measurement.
{"formula": "C8H7Co2O6P", "space_group": "Cc", "property": "electric field gradients and quadrupole couplings", "method": {"name": "r²SCAN+rVV10", "program": "dft", "known_error": "In our tests on 74 crystals, none a known magnet or with a U, 83 quadrupole couplings lay typically 10% from the measured ones, but small ones can be far off, and in four salts with nearly degenerate d orbitals Fe's Mössbauer splittings were mostly 1.6 to 3 times too large."}, "notes": ["The gradients are for atoms at rest. Vzz is the tensor's principal value of largest size. A coupling is the size of eQVzz/h, for the isotope's tabulated quadrupole moment Q (Stone, IAEA, INDC(NDS)-0833, 2021). A site's number counts its element's sites in the structure's order.", "The gradients are those of the magnetic state, whose order, uneven filling of the orbitals or slight distortion can give a site a gradient or an asymmetry that the structure's symmetry forbids. Where it makes a site's atoms differ, the largest is given. An NQR line leaves out the hyperfine field of that order, which would split it.", "Our tests had no ²H. Where water or a CH₃, NH₃ or NH₄ group turns, a measured coupling is an average, and can be far smaller.", "The remaining notes are on the crystal's structure and ground state.", "Without a U, the gap in r²SCAN+rVV10 of a compound with moments on an open d shell can be several times too narrow.", "r²SCAN+rVV10 can choose the wrong magnetic order, or give one to a crystal that really has none."], "caution": "Some of these results are doubtful; see the notes after them.", "structure": {"cell": {"a": 7.314, "b": 23.759, "c": 5.302, "beta": 93.14}, "sites": [["Co", "4a", 0, 0.008, 0], ["Co", "4a", 0.091, 0.4642, 0.3916], ["H", "4a", 0.1438, 0.3351, 0.9332], ["H", "4a", 0.1722, 0.2732, 0.559], ["H", "4a", 0.2525, 0.2003, 0.1148], ["H", "4a", 0.2678, 0.1209, 0.708], ["H", "4a", 0.265, 0.4395, 0.7783], ["H", "4a", 0.3888, 0.1627, 0.4988], ["H", "4a", 0.4809, 0.2566, 0.3994], ["C", "4a", 0.1042, 0.1575, 0.3948], ["C", "4a", 0.1181, 0.1928, 0.1856], ["C", "4a", 0.2773, 0.1325, 0.5105], ["C", "4a", 0.2762, 0.3262, 0.8619], ["C", "4a", 0.2925, 0.2916, 0.6548], ["C", "4a", 0.3883, 0.3944, 0.1823], ["C", "4a", 0.4282, 0.3528, 0.9813], ["C", "4a", 0.4651, 0.2824, 0.5653], ["P", "4a", 0.3428, 0.0698, 0.3421], ["O", "4a", 0.0137, 0.0692, 0.7416], ["O", "4a", 0.1637, 0.0361, 0.2821], ["O", "4a", 0.2337, 0.3948, 0.2719], ["O", "4a", 0.2797, 0.4777, 0.7193], ["O", "4a", 0.4333, 0.0861, 0.1024], ["O", "4a", 0.4681, 0.035, 0.5263]], "relaxed_in": "r²SCAN+rVV10", "starting_structure": "a measured one from the Crystallography Open Database"}, "values": {"sites": {"Co1": {"Vzz_1e21_V_per_m2": 8.87, "asymmetry": 0.75, "Vzz_axis": "at 56° to its shortest bond (to O)", "isotope": "59Co", "quadrupole_coupling_size_MHz": 90.1, "highest_NQR_line_MHz": 18.1}, "Co2": {"Vzz_1e21_V_per_m2": 10.3, "asymmetry": 0.32, "Vzz_axis": "at 60° to its shortest bond (to O)", "isotope": "59Co", "quadrupole_coupling_size_MHz": 104, "highest_NQR_line_MHz": 22.1}, "H1": {"Vzz_1e21_V_per_m2": 2.96, "asymmetry": 0.05, "isotope": "2H", "quadrupole_coupling_size_MHz": 0.205, "highest_NQR_line_MHz": 0.156}, "H2": {"Vzz_1e21_V_per_m2": 2.88, "asymmetry": 0.07, "isotope": "2H", "quadrupole_coupling_size_MHz": 0.199, "highest_NQR_line_MHz": 0.153}, "H3": {"Vzz_1e21_V_per_m2": 2.84, "asymmetry": 0.07, "isotope": "2H", "quadrupole_coupling_size_MHz": 0.197, "highest_NQR_line_MHz": 0.151}, "H4": {"Vzz_1e21_V_per_m2": 2.7, "asymmetry": 0.04, "isotope": "2H", "quadrupole_coupling_size_MHz": 0.186, "highest_NQR_line_MHz": 0.142}, "H5": {"Vzz_1e21_V_per_m2": 4.2, "asymmetry": 0.01, "isotope": "2H", "quadrupole_coupling_size_MHz": 0.29, "highest_NQR_line_MHz": 0.219}, "H6": {"Vzz_1e21_V_per_m2": 2.84, "asymmetry": 0.04, "isotope": "2H", "quadrupole_coupling_size_MHz": 0.196, "highest_NQR_line_MHz": 0.149}, "H7": {"Vzz_1e21_V_per_m2": 2.91, "asymmetry": 0.05, "isotope": "2H", "quadrupole_coupling_size_MHz": 0.201, "highest_NQR_line_MHz": 0.153}, "C1": {"Vzz_1e21_V_per_m2": 2.99, "asymmetry": 0.34}, "C2": {"Vzz_1e21_V_per_m2": 2.66, "asymmetry": 0.2}, "C3": {"Vzz_1e21_V_per_m2": -1.11, "asymmetry": 0.61}, "C4": {"Vzz_1e21_V_per_m2": 3.4, "asymmetry": 0.15}, "C5": {"Vzz_1e21_V_per_m2": 2.9, "asymmetry": 0.11}, "C6": {"Vzz_1e21_V_per_m2": 3.46, "asymmetry": 0.57}, "C7": {"Vzz_1e21_V_per_m2": 1.89, "asymmetry": 0.72}, "C8": {"Vzz_1e21_V_per_m2": 3.32, "asymmetry": 0.17}, "P": {"Vzz_1e21_V_per_m2": -2.63, "asymmetry": 0.72}, "O1": {"Vzz_1e21_V_per_m2": -12.1, "asymmetry": 0.83, "isotope": "17O", "quadrupole_coupling_size_MHz": 7.49, "highest_NQR_line_MHz": 2.04}, "O2": {"Vzz_1e21_V_per_m2": 9.57, "asymmetry": 0.32, "isotope": "17O", "quadrupole_coupling_size_MHz": 5.93, "highest_NQR_line_MHz": 1.74}, "O3": {"Vzz_1e21_V_per_m2": -12.6, "asymmetry": 0.56, "isotope": "17O", "quadrupole_coupling_size_MHz": 7.78, "highest_NQR_line_MHz": 2.21}, "O4": {"Vzz_1e21_V_per_m2": 10.4, "asymmetry": 0.07, "isotope": "17O", "quadrupole_coupling_size_MHz": 6.44, "highest_NQR_line_MHz": 1.93}, "O5": {"Vzz_1e21_V_per_m2": 8.53, "asymmetry": 0.22, "isotope": "17O", "quadrupole_coupling_size_MHz": 5.28, "highest_NQR_line_MHz": 1.57}, "O6": {"Vzz_1e21_V_per_m2": 8.8, "asymmetry": 0.69, "isotope": "17O", "quadrupole_coupling_size_MHz": 5.45, "highest_NQR_line_MHz": 1.52}}}, "ground_state": {"method": "r²SCAN+rVV10", "program": "dft", "energy_above_hull_meV_per_atom": 150, "magnetic_order": "ferrimagnetic"}, "notes_on_the_results": {"notes": ["By Löwdin's projections, Co1's d orbitals hold 7.28 electrons, and dxy + dx²−y² − (dxz + dyz)/2 − dz² is +0.29, with z along the axis of Vzz; Co2's d orbitals hold 7.26 electrons, and dxy + dx²−y² − (dxz + dyz)/2 − dz² is +0.33, with z along the axis of Vzz. These counts move charge from anions to cations, so they compare only between sites with like neighbours, and to about 0.03 electron. A positive imbalance makes Vzz more positive, but uneven p orbitals, which aren't counted, often outweigh it.", "Where the asymmetry is near 1, Vzz's sign and axis say little."]}, "run_times": {"this_property": ["r²SCAN+rVV10 single point with electric field gradients (48 atoms, 96 k-points, spin-polarised): 3.1 min on 16 vCPUs (AMD EPYC).", "r²SCAN+rVV10 single point (48 atoms, 96 k-points, spin-polarised): 3.4 min on 16 vCPUs (AMD EPYC).", "Together these used 1.7 vCPU-hours."]}}